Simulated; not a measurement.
{"formula": "Mn5Pd6Ag", "space_group": "Immm", "property": "magnetic ground state among collinear orders", "method": {"name": "r²SCAN", "program": "dft", "known_error": "On metals of V to Ni other than oxides and halides in our tests, it told rightly whether a magnet has a net moment or is an antiferromagnet in 82 of 96, made strong magnets' net moments 14% too large on average, and gave moments to 13 of 22 that have no magnetic order. Its competing phases and elements may have used any of our builds. Put on one zero, their energies agreed within 0.13 meV per atom in nine of ten, but about one magnetic run in fifty ended in another state."}, "notes": ["The moments are spins alone, and a site's is that within a sphere whose radius is about 0.4 of its atom's shortest bond.", "A label such as Mn1 counts that element's sites, in the structure's order.", "Plain r²SCAN's moments in the antiferromagnetic metals that we tested were about right where the measured ones are large, but 1 to 2 μB too high where those are about 2 μB or less. Plain r²SCAN also gives moments, small or large, to many metals that have no magnetic order.", "r²SCAN's large moments on Mn made several metals' volumes over 5% too large in our tests."], "caution": "Some of these results are doubtful; see the notes after them.", "values": {"magnetic_order": "antiferromagnetic", "kind_of_order_is_decided_in_this_method": true, "net_moment_μB_per_formula_unit": 0.0, "site_moments_μB": {"Mn1": [4.1, -4.1], "Mn2": [4.18, -4.18], "Mn3": [4.14, -4.14], "Pd1": [0.06, -0.06], "Pd2": [0.03, -0.03], "Ag": [0.07, -0.07]}, "list_of_orders": [{"order": "the ground state's order (spins opposed in all of the Mn2–Mn3 pairs at 2.87 Å, all of the Mn1–Mn3 pairs at 2.89 Å and none of the Mn2–Mn3 pairs at 3.64 Å)", "energy_meV_per_magnetic_atom": -196}, {"order": "spins opposed in all of the Mn2–Mn3 pairs at 2.87 Å, half of the Mn1–Mn3 pairs at 2.89 Å and none of the Mn2–Mn3 pairs at 3.64 Å", "energy_meV_per_magnetic_atom": -105}, {"order": "spins opposed in all of the Mn2–Mn3 pairs at 2.87 Å, all of the Mn1–Mn3 pairs at 2.89 Å and all of the Mn2–Mn3 pairs at 3.64 Å", "energy_meV_per_magnetic_atom": -90}, {"order": "parallel spins", "energy_meV_per_magnetic_atom": 0}]}, "structure": {"cell": {"a": 4.057, "b": 7.282, "c": 12.163}, "sites": [["Mn", "2a", 0, 0, 0], ["Mn", "4i", 0, 0, 0.3359], ["Mn", "4j", 0.5, 0, 0.1693], ["Pd", "4h", 0, 0.2628, 0.5], ["Pd", "8l", 0, 0.2433, 0.169], ["Ag", "2d", 0.5, 0, 0.5]], "relaxed_in": "r²SCAN", "starting_structure": "a calculated one from the Alexandria database"}, "ground_state": {"method": "r²SCAN", "program": "dft", "energy_above_hull_meV_per_atom": 2}, "notes_on_the_results": {"notes": ["By their coarse meshes of k-points, the list's energies can be several meV off.", "Spins are opposed in all of the Mn2–Mn3 pairs at 2.87 Å and in all of the Mn1–Mn3 pairs at 2.89 Å. The spins form alternating (001) layers, 2.0 Å apart.", "This is the lowest state found from 33 collinear starts. The list's distances and energies, per Mn, are from rougher runs with fewer k-points, on one structure close to the final one. With the two compared states relaxed and with the full k-points, this state lies 149 meV per Mn below parallel spins. The list leaves out further states, from −85 up."]}}